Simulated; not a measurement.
{"formula": "Rb2MoAs2O9", "space_group": "P-1", "property": "orbital make-up of the electronic states", "method": {"name": "r²SCAN, with Löwdin's projections of the states", "program": "our DFT code", "known_error": "In our tests on 61 crystals, our DFT code and VASP agreed within 0.05 eV on a centre and 1 point on a share nine times in ten, but another choice of orbitals often changes a share by 10 to 60% of itself, and typically moves a centre by 0.1 eV, or by 0.3 for an early metal's d and 0.7 for a metal's p."}, "notes": ["Our DFT code projects the states on free atoms' orbitals, made orthogonal by Löwdin's method, and our own script averages over energy, so counts and shares are approximate.", "A shell's centre is the mean energy of the middle 80% of its filled states, over all its element's atoms, and its marks are the means around their 10% and 90% points. Its count includes its share of the bonds, so a formally empty shell has one too.", "What a shell has below the lowest energy that is counted, as in the 2s bands of N, O and F, is left out, so its count can be short.", "Energies are from the valence-band top, and states are counted down to −12 eV, or −17 for Rb 4p and As 4s. A shell may have gaps between its marks, so its centre is a mean and needn't be a level. Weight in a distant band can pull a mark far out, and the centre too.", "The shares of the highest filled and the lowest empty state are means over any states that are degenerate with them. Those within 0.3 eV can differ, since a flatter band nearby can outweigh that state.", "The rest of the states lies in shells that aren't named, such as most elements' outer s, or in no orbital, as between the atoms. Most metals' empty p shells aren't projected on, so their neighbours' counts and shares take in part of that weight.", "These states are calculated without spin–orbit coupling, which would split Rb 4p.", "The remaining notes are on the crystal's structure and ground state.", "In a wide-gap oxide of Ti, V, Nb, Ta, Mo or W, the gap in r²SCAN is typically 0 to 15% below the measured edge of absorption, by our tests."], "values": {"filled_shells": {"Rb 4p": {"electrons_per_atom": 6.0, "centre_eV": -7.91, "lower_mark_eV": -8.2, "upper_mark_eV": -7.5}, "Mo 4d": {"electrons_per_atom": 3.4, "centre_eV": -3.84, "lower_mark_eV": -5.6, "upper_mark_eV": -2.3}, "As 4s": {"electrons_per_atom": 0.5, "centre_eV": -8.17, "lower_mark_eV": -9.3, "upper_mark_eV": -5.4}, "As 4p": {"electrons_per_atom": 1.2, "centre_eV": -4.27, "lower_mark_eV": -6.5, "upper_mark_eV": -1.7}, "O 2p": {"electrons_per_atom": 4.9, "centre_eV": -2.0, "lower_mark_eV": -5.4, "upper_mark_eV": -0.2}}, "shares_within_0.3_eV_of_the_valence_band_top_percent": {"O 2p": 97, "As 4p": 1, "the rest": 2}, "shares_within_0.3_eV_of_the_conduction_band_bottom_percent": {"Mo 4d": 58, "O 2p": 31, "As 4s": 3, "As 4p": 2, "the rest": 7}, "shares_of_the_highest_filled_state_percent": {"O 2p": 98, "the rest": 2}, "shares_of_the_lowest_empty_state_percent": {"Mo 4d": 58, "O 2p": 29, "As 4s": 4, "As 4p": 2, "the rest": 7}}, "structure": {"cell": {"a": 7.638, "b": 7.589, "c": 9.003, "alpha": 70.05, "beta": 76.91, "gamma": 88.49}, "sites": [["Rb", "2i", 0.0723, 0.2618, 0.1588], ["Rb", "2i", 0.1888, 0.3249, 0.6252], ["Mo", "2i", 0.4286, 0.7295, 0.7511], ["As", "2i", 0.314, 0.8506, 0.4028], ["As", "2i", 0.329, 0.6694, 0.1383], ["O", "2i", 0.1114, 0.7488, 0.4788], ["O", "2i", 0.1228, 0.7109, 0.1175], ["O", "2i", 0.2734, 0.5417, 0.8378], ["O", "2i", 0.2941, 0.9166, 0.7273], ["O", "2i", 0.3292, 0.0838, 0.3535], ["O", "2i", 0.3486, 0.4492, 0.2611], ["O", "2i", 0.419, 0.8185, 0.2182], ["O", "2i", 0.4578, 0.7379, 0.5219], ["O", "2i", 0.4862, 0.7215, 0.9582]], "relaxed_in": "r²SCAN", "starting_structure": "a calculated one from the Materials Project"}, "ground_state": {"method": "r²SCAN", "program": "our DFT code", "energy_above_hull_meV_per_atom": 0, "magnetic_order": "none"}, "notes_on_the_results": {"notes": ["The highest energy at which Rb 4p holds most of the states is −7.61 eV, and the next band begins 0.05 eV above that."]}, "run_times": {"this_property": ["Our DFT code, r²SCAN single point with density of states (28 atoms, 48 k-points, 448-point k-mesh for the density of states): 1.8 min on 16 vCPUs (AMD EPYC)."]}}